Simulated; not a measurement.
{"formula": "Tl3(SeH)4", "space_group": "P-1", "property": "relaxed structure and formation energy", "method": {"name": "r²SCAN+rVV10", "program": "our DFT code", "known_error": "On layered crystals in our tests, it missed measured formation enthalpies by 0.08 eV per atom and volumes by 1.9% on average. Its competing phases and elements may have used any of our builds. Put on one zero, their energies agreed within 0.13 meV per atom in nine of ten, but about one magnetic run in fifty ended in another state."}, "notes": ["The values with spin–orbit coupling rest on a further run, with no atom moved. All the others leave it out. In our tests on six compounds, our DFT code and VASP differed by 0.01 eV per atom on average in the coupling's effect on the formation energy.", "The hull is built from a list of measured and predicted phases of these elements, in the same method. Most of those were relaxed by a learned potential and then loosely by DFT, which in a few left the potential's cell as it was.", "Without spin–orbit coupling, which lowers free atoms of Tl, Pb, Bi and Po, the cohesive energy is too high.", "The states at the Fermi level are averaged over about 0.1 eV.", "The formation energy leaves out zero-point energy, which matters with so much hydrogen.", "A label such as Tl1 counts that element's sites, in the structure's order.", "The formation energy is relative to hcp Tl, H₂ molecules and trigonal Se.", "Our list of phases has no other structure of this formula, so none was compared."], "values": {"formation_energy_eV_per_atom": -0.136, "energy_above_hull_meV_per_atom": 71, "cohesive_energy_eV_per_atom": 2.61, "band_gap_eV": 0.0, "states_at_fermi_level_per_eV_per_atom": 0.15, "unenhanced_sommerfeld_coefficient_mJ_per_K2_per_mol_of_atoms": 0.35, "density_g_per_cm3": 6.15, "volume_Å3_per_atom": 22.89, "magnetic_order": "none", "formation_energy_with_spin_orbit_eV_per_atom": -0.105, "band_gap_with_spin_orbit_eV": 0.0, "states_at_fermi_level_with_spin_orbit_per_eV_per_atom": 0.15, "dimensions_of_bonding": 2, "is_polar": false, "nearest_neighbours_Å": {"H–Se": 1.47, "Tl–Se": 2.9}, "neighbours": {"Tl1": "4 Se (2 at 3.34 and 2 at 3.35 Å) [TlSe₄, flat, with angles of 87, 93 and 180°; 2 more Se at 3.64 Å]", "Tl2": "5 Se at 2.90 to 3.31 Å [TlSe₅ square pyramid]", "H1": "1 Se at 1.47 Å, facing 1 Se at 2.96 Å (Se–H···Se 144°)", "H2": "1 Se at 1.47 Å, facing 1 Se at 3.04 Å (Se–H···Se 133°)", "Se1": "1 H at 1.47 Å and 4 Tl at 2.97 to 3.31 Å", "Se2": "1 H at 1.47 Å and 3 Tl (1 at 2.90, 1 at 3.34 and 1 at 3.35 Å)"}, "lowest_mixture_of_other_formulas": [{"formula": "TlSe", "space_group": "I4/mcm", "share_of_atoms": 0.545, "formation_energy_eV_per_atom": -0.371, "structure_is_from": "the Materials Project"}, {"formula": "H2Se", "space_group": "Pbcm", "share_of_atoms": 0.273, "formation_energy_eV_per_atom": -0.012, "structure_is_by_analogy": true}, {"formula": "H2", "space_group": "I4/mmm", "share_of_atoms": 0.182, "formation_energy_eV_per_atom": -0.004, "structure_is_from": "the Materials Project"}], "energy_above_that_mixture_meV_per_atom": 71}, "structure": {"cell": {"a": 4.235, "b": 4.592, "c": 13.159, "alpha": 90.28, "beta": 81.27, "gamma": 84.69}, "sites": [["Tl", "1a", 0, 0, 0], ["Tl", "2i", 0.3431, 0.4901, 0.3562], ["H", "2i", -0.0016, 0.4158, 0.1789], ["H", "2i", 0.2397, 0.0106, 0.5292], ["Se", "2i", 0.1634, 0.0172, 0.6421], ["Se", "2i", 0.3297, 0.4717, 0.1367]], "relaxed_in": "r²SCAN+rVV10", "before_relaxation": {"source": "a calculated one from the Alexandria database", "space_group": "P-1", "cell": {"a": 4.372, "b": 4.641, "c": 13.715, "alpha": 89.08, "beta": 81.72, "gamma": 84.09}, "sites": [["Tl", "1a", 0, 0, 0], ["Tl", "2i", 0.3528, 0.479, 0.344], ["H", "2i", 0.0084, 0.3864, 0.1744], ["H", "2i", 0.2305, 0.032, 0.5328], ["Se", "2i", 0.1598, 0.0303, 0.6423], ["Se", "2i", 0.324, 0.4586, 0.1308]]}}, "notes_on_the_results": {"notes": ["DFT reaches this structure both by itself and after a learned potential has taken the relaxation's first steps. No distortion of lower symmetry was looked for, except any that an order of spins or orbitals brings, so the crystal may be unstable against one.", "Through its 4 Se, Tl1 shares edges with 2 Tl, and corners with 4 Tl (Tl–Se–Tl 126 to 129°). Through its 5 Se, Tl2 shares edges with 4 Tl, and corners with 6 Tl (Tl–Se–Tl 126 to 179°).", "The strongest bonds, judged by their lengths, form layers, and the shortest contact between those is H–H at 2.21 Å.", "No moments survive from a start with parallel spins."]}, "run_times": {"relaxation_and_ground_state": ["The learned potential PET-MAD, first guess at the structure, which DFT may not use (11 atoms): 8 s on 4 vCPUs (AMD EPYC).", "Our DFT code, r²SCAN+rVV10 single point, 4 runs (11 atoms): from 7 s (140 k-points, light settings) to 13 s (140 k-points, spin-polarised, light settings) on 16 vCPUs (Intel Xeon), summing to 39 s.", "Our DFT code, r²SCAN+rVV10 relaxation, 4 runs (11 atoms): from 14 s (60 k-points, 7 steps) to 2.5 min (360 k-points, 8 steps) on 16 vCPUs (Intel Xeon), summing to 3.8 min.", "Our DFT code, r²SCAN+rVV10 single point with band energies (11 atoms, 192 k-points, bands at 480 k-points): 30 s on 16 vCPUs (Intel Xeon).", "Our DFT code, r²SCAN+rVV10 single point with density of states (11 atoms, 98 k-points, 784-point k-mesh for the density of states): 16 s on 16 vCPUs (Intel Xeon).", "Our DFT code, r²SCAN+rVV10+SOC single point with density of states (11 atoms, 98 k-points, 784-point k-mesh for the density of states): 75 s on 16 vCPUs (Intel Xeon).", "Together these used 1.7 vCPU-hours."]}}